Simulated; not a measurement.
{"formula": "Ti2Pt9Ge", "space_group": "P4/mmm", "property": "relaxed structure and formation energy", "method": {"name": "r²SCAN", "program": "our DFT code", "known_error": "On alloys and other crystals with few anions or none in our tests, it missed measured formation enthalpies by 0.05 eV per atom and volumes by 1.5% on average. Its competing phases and elements may have used any of our builds. Put on one zero, their energies agreed within 0.13 meV per atom in nine of ten, but about one magnetic run in fifty ended in another state."}, "notes": ["A learned potential took the relaxation's first steps, and DFT finished it. No distortion of lower symmetry was looked for, except any that an order of spins or orbitals brings, so the crystal may be unstable against one.", "The values with spin–orbit coupling rest on a further run, with no atom moved. All the others leave it out. In our tests on six compounds, our DFT code and VASP differed by 0.01 eV per atom on average in the coupling's effect on the formation energy.", "The hull is built from a list of measured and predicted phases of these elements, in the same method. Most of those were relaxed by a learned potential and then loosely by DFT, which in a few left the potential's cell as it was.", "In our tests the cohesive energies of 22 transition metals missed by 0.4 eV per atom on average, and a compound carries its elements' errors in proportion.", "The states at the Fermi level are averaged over about 0.1 eV.", "A label such as Pt1 counts that element's sites, in the structure's order.", "The formation energy is relative to ω-Ti (lower in r²SCAN than its usual form), fcc Pt and diamond Ge.", "Our list of phases has no other structure of this formula, so none was compared."], "values": {"formation_energy_eV_per_atom": -0.694, "energy_above_hull_meV_per_atom": 44, "cohesive_energy_eV_per_atom": 6.06, "band_gap_eV": 0.0, "states_at_fermi_level_per_eV_per_atom": 0.3, "unenhanced_sommerfeld_coefficient_mJ_per_K2_per_mol_of_atoms": 0.7, "density_g_per_cm3": 17.6, "volume_Å3_per_atom": 15.13, "magnetic_order": "none", "formation_energy_with_spin_orbit_eV_per_atom": -0.669, "band_gap_with_spin_orbit_eV": 0.0, "states_at_fermi_level_with_spin_orbit_per_eV_per_atom": 0.29, "dimensions_of_bonding": 3, "is_polar": false, "nearest_neighbours_Å": {"Ti–Pt": 2.74, "Pt–Pt": 2.75, "Pt–Ge": 2.77}, "neighbours": {"Ti": "12 Pt (4 at 2.74, 4 at 2.77 and 4 at 2.78 Å) [cuboctahedron]", "Pt1": "4 Ge at 2.77 Å and 8 Pt at 2.82 Å [cuboctahedron]", "Pt2": "8 Pt at 2.77 Å and 4 Ti at 2.78 Å [cuboctahedron]", "Pt3": "8 Pt (4 at 2.75 and 4 at 2.77 Å) and 4 Ti at 2.77 Å [cuboctahedron]", "Pt4": "2 Ti at 2.74 Å, 8 Pt (2 at 2.75, 4 at 2.77 and 2 at 2.82 Å) and 2 Ge at 2.82 Å [cuboctahedron]", "Ge": "12 Pt (4 at 2.77 and 8 at 2.82 Å) [cuboctahedron]"}, "shortest_distances_of_other_pairs_Å": {"Ti–Ti": 3.92, "Ge–Ge": 3.92, "Ti–Ge": 3.94}, "lowest_mixture_of_other_formulas": [{"formula": "TiPt7Ge2", "space_group": "I4/mmm", "share_of_atoms": 0.417, "formation_energy_eV_per_atom": -0.639, "structure_is_by_analogy": true}, {"formula": "TiPt3", "space_group": "P6_3/mmc", "share_of_atoms": 0.333, "formation_energy_eV_per_atom": -0.919, "structure_is_from": "the Materials Project"}, {"formula": "TiPt5", "space_group": "Cmmm", "share_of_atoms": 0.25, "formation_energy_eV_per_atom": -0.663, "structure_is_from": "Alexandria"}], "energy_above_that_mixture_meV_per_atom": 44}, "structure": {"cell": {"a": 3.92, "c": 11.813}, "sites": [["Ti", "2g", 0, 0, 0.3332], ["Pt", "1c", 0.5, 0.5, 0], ["Pt", "2e", 0, 0.5, 0.5], ["Pt", "2h", 0.5, 0.5, 0.3348], ["Pt", "4i", 0, 0.5, 0.1717], ["Ge", "1a", 0, 0, 0]], "relaxed_in": "r²SCAN", "before_relaxation": {"source": "a guess, made by putting other elements into a known structure and scaling its cell", "space_group": "P4/mmm", "cell": {"a": 3.939, "c": 11.809}, "sites": [["Ti", "2g", 0, 0, 0.3318], ["Pt", "1c", 0.5, 0.5, 0], ["Pt", "2e", 0, 0.5, 0.5], ["Pt", "2h", 0.5, 0.5, 0.3324], ["Pt", "4i", 0, 0.5, 0.1666], ["Ge", "1a", 0, 0, 0]]}}, "notes_on_the_results": {"notes": ["No lower state came from starting with parallel spins."]}, "run_times": {"relaxation_and_ground_state": ["The learned potential PET-MAD, first guess at the structure, which DFT may not use (12 atoms): 13 s on 4 vCPUs (AMD EPYC).", "Our DFT code, r²SCAN single point, 5 runs (12 atoms): from 15 s (243 k-points, light settings) to 27 s (243 k-points, spin-polarised, light settings) on 4 vCPUs (Intel Xeon), summing to 1.9 min.", "Our DFT code, r²SCAN relaxation (12 atoms, 196 k-points, 5 steps): 12 s on 16 vCPUs (Intel Xeon).", "Our DFT code, r²SCAN single point with band energies (12 atoms, 256 k-points, bands at 126 k-points): 16 s on 16 vCPUs (Intel Xeon).", "Our DFT code, r²SCAN single point with density of states (12 atoms, 128 k-points, 1,024-point k-mesh for the density of states): 12 s on 16 vCPUs (Intel Xeon).", "Our DFT code, r²SCAN+SOC single point with density of states (12 atoms, 128 k-points, 1,024-point k-mesh for the density of states): 21 s on 16 vCPUs (AMD EPYC).", "Together these used 25 vCPU-minutes."]}}